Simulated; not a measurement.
{"formula": "CuCr2PuO8", "space_group": "Cmmm", "property": "band gap", "method": {"name": "HSE06, without phonons or spin–orbit coupling", "program": "dft", "known_error": "We have no test on such magnets, and in our tests on four magnetic dioxides of actinides HSE06 missed the measured gap by 0.3 eV on average."}, "notes": ["HSE06 can hold up moments and open a false gap in a compound that is really a metal, as many with one d electron or a mixed valence are.", "HSE06 with spin–orbit coupling isn't set up here for magnets.", "Spin–orbit coupling, which is left out, splits a partly filled f shell, and may change this gap markedly.", "Coordinates of k are in the reciprocal axes of the conventional cell.", "The remaining notes are on the crystal's structure and ground state.", "r²SCAN binds monovalent Cu in oxides too weakly against divalent Cu and the metal, by about 0.1 eV for each Cu atom in our test against measurement. So it makes Cu₂O unstable against CuO and Cu, though the real one is stable.", "A partly filled 5f shell has several states in r²SCAN, and a calculation can end in one that is up to 0.1 eV per atom above the lowest, with another gap and another ranking of the magnetic orders.", "r²SCAN puts the filled 5f levels of plutonium too high and the empty ones too low, which can close a gap, and then makes its magnetic order unreliable.", "r²SCAN+U can choose the wrong magnetic order, or give one to a crystal that really has none."], "caution": "The crystal's structure or ground state is in some doubt; see the notes after the results.", "values": {"band_gap_eV": 0.82, "gap_type": "direct", "valence_top_at": "zone-boundary point k = (0, 1, 0.5)", "conduction_bottom_at": "zone-boundary point k = (0, 1, 0.5)", "least_direct_gap_eV": 0.82, "band_gap_with_spin_orbit_eV": null, "sizes_of_the_largest_moments_within_atomic_spheres_μB": {"Pu": 2.37, "Cr": 2.06, "Cu": 0.77, "O": 0.52}}, "structure": {"cell": {"a": 6.543, "b": 6.659, "c": 5.975}, "sites": [["Cu", "2a", 0, 0, 0], ["Cr", "4l", 0, 0.5, 0.2381], ["Pu", "2d", 0, 0, 0.5], ["O", "4i", 0, 0.3169, 0], ["O", "4j", 0, 0.3168, 0.5], ["O", "8o", 0.2051, 0, 0.243]], "relaxed_in": "r²SCAN+U (U = 1 eV on Cr)", "starting_structure": "a calculated one from the Alexandria database"}, "ground_state": {"method": "r²SCAN+U", "program": "dft", "energy_above_hull_meV_per_atom": 99, "band_gap_eV": 0.0, "band_gap_with_spin_orbit_eV": 0.0, "magnetic_order": "ferrimagnetic"}, "notes_on_the_results": {"notes": ["Both edges belong to the majority spin.", "The structure was relaxed as a metal's, since r²SCAN+U leaves it no gap.", "The remaining notes are on the crystal's structure and ground state.", "The ground state's moments on plutonium are the spins alone, without the orbital moments that spin–orbit coupling brings. The real moments on plutonium, and their order, may be quite different, or they may vanish.", "The crystal comes out as a metal with its U, which suits insulators: a U favours moments, and an order of charges or orbitals that would open a gap can be missed."]}, "run_times": {"this_property": ["HSE06 single point with band energies, 3 runs (12 atoms, 108 k-points, spin-polarised): from 3.5 min to 11 min (both of those: bands at 12 k-points) on 16 vCPUs, summing to 18 min.", "PBEsol+U single point, 8 runs (12 atoms, 3×3×3 k-mesh, spin-polarised): 11 to 18 s each on 4 vCPUs (Intel Xeon), summing to 2.0 min.", "PBEsol+U search for the lowest filling of the orbitals (12 atoms, 3×3×3 k-mesh, spin-polarised, light settings): 72 s on 4 vCPUs (Intel Xeon).", "Together these used 5.1 vCPU-hours."]}}